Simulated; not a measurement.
{"formula": "PbTe", "space_group": "Pm-3m", "property": "lattice thermal conductivity", "of": {"temperature_K": 300}, "method": {"name": "harmonic phonons by finite displacements in r²SCAN+rVV10", "program": "Our DFT code for the forces and phonopy 4.13 for the interpolation, with our own scripts for the force constants and sums", "known_error": "In our tests of r²SCAN, 11 of 136 crystals with a measured structure had an imaginary mode, and in 7 crystals whose lowest mode was at 20i to 73i cm⁻¹, VASP's lay within 9 cm⁻¹ of it."}, "notes": ["The electrons are smeared by 0.15 eV, which weakens any anomaly that comes from the Fermi surface.", "In a metal an imaginary mode can depend on the functional: in our test on a compound without moments, one of about 70i cm⁻¹ in r²SCAN was a real 75 in PBEsol.", "The k-points can move a metal's low modes far: in our tests a denser mesh raised one by half in one metal, and made a large imaginary one real in another.", "The vibrations are calculated without spin–orbit coupling, which can shift them with such heavy atoms."], "caution": "Some of these results are doubtful; see the notes after them.", "values": {"conductivity_W_per_m_K": null}, "structure": {"cell": {"a": 3.96}, "sites": [["Pb", "1a", 0, 0, 0], ["Te", "1b", 0.5, 0.5, 0.5]], "relaxed_in": "r²SCAN+rVV10", "starting_structure": "a calculated one from the Materials Project"}, "ground_state": {"method": "r²SCAN+rVV10", "program": "our DFT code", "energy_above_hull_meV_per_atom": 253, "magnetic_order": "none"}, "notes_on_the_results": {"notes": ["No conductivity was calculated, since the Boltzmann equation needs every phonon to be real.", "The imaginary modes weren't calculated again with more k-points, although too few can make one where the bands are steep.", "There are imaginary modes at 5 of the 6 wavevectors that were calculated. The lowest calculated mode is 74i cm⁻¹ at M. It has 100% of its kinetic energy on Te. Te moves furthest. So the crystal, as calculated, would distort at 0 K, unless zero-point motion prevents it. Heat can make such a structure stable, which harmonic phonons can't show.", "The remaining notes are on the crystal's structure and ground state.", "The crystal lies 253 meV per atom above another structure of this formula, a measured one (COD 9011358) in space group Fm-3m.", "Spin–orbit coupling takes the ground state's density of states at the Fermi level from 0.58 to 0.78 per eV per atom. So large a change may come from a sharp peak, and is then unreliable."]}, "run_times": {"this_property": ["Our DFT code, r²SCAN+rVV10 single point (2 atoms, 3,456 k-points): 12 s on 4 vCPUs (AMD EPYC).", "Our DFT code, r²SCAN+rVV10 single point, 7 runs: from 18 s (2 atoms, 3,456 k-points) to 68 s (8 atoms, 864 k-points) on 16 vCPUs (AMD EPYC), summing to 4.0 min.", "phonopy, phonon spectrum and thermal properties from given force constants (2 atoms): 2 s on 4 vCPUs (Intel Xeon).", "phonopy, phonon density of states from given force constants (2 atoms): 1 s on 4 vCPUs (Intel Xeon).", "Together these used 65 vCPU-minutes."]}}